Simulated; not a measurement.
{"formula": "InSb", "space_group": "F-43m", "property": "the optical frequencies, with the atoms that move in each", "method": {"name": "lattice dynamics at Γ, starting from the crystal as relaxed in revPBE", "program": "our DFT code", "run_in": "revPBE", "as_run": ["Our DFT code calculated the vibrations at Γ by perturbation theory in revPBE, for the relaxed crystal."], "in_general": "The harmonic frequencies at the zone centre of the primitive cell are calculated in the ground state's own method and magnetic order, for a metal or an insulator. They leave out the longitudinal shift, anharmonicity and the rest of the zone, so they can't show that a crystal is stable. Against 15 or more crystals' measurements, r²SCAN's and HSE06's highest frequency was typically 2 or 3% off, more if soft. Our DFT code gives the force constants, or VASP the forces on displaced atoms, from which our own scripts take them. The scripts impose the crystal's symmetry and the acoustic sum rule, and find the modes."}, "notes": ["Our DFT code calculated the vibrations at Γ by perturbation theory in revPBE, for the relaxed crystal."], "structure": {"cell": {"a": 6.694}, "sites": [["In", "4a", 0, 0, 0], ["Sb", "4c", 0.25, 0.25, 0.25]], "relaxed_in": "revPBE", "starting_structure": "a measured one from the Crystallography Open Database"}, "values": {"lowest_optical_vibration_at_Γ_in_cm⁻¹": 160, "highest_vibration_at_Γ_without_the_longitudinal_shift_in_cm⁻¹": 160}, "notes_on_the_results": {"notes": ["Optical vibrations at Γ in cm⁻¹: 160 (×3). Its kinetic energy is 51% In and 49% Sb.", "Each element's frequency in cm⁻¹, if one of its atoms moved in every primitive cell, all in step, with the other atoms held, as a root mean square over sites and directions: In 115 and Sb 112. The root mean square of all the frequencies at Γ, with the three acoustic ones as zero, is 113 cm⁻¹."]}, "run_times": {"this_calculation": ["Our DFT code, revPBE DFPT Γ-point phonons with their ground state (2 atoms, 14×14×14 k-mesh): 30 s on 4 vCPUs (Intel Xeon)."]}}